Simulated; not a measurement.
{"formula": "Li2HfN2", "space_group": "P-3m1", "property": "elastic stiffness", "method": {"name": "r²SCAN, from the stresses under strains of about 1% with the atoms relaxed, at 0 K", "program": "dft", "known_error": "In our tests of r²SCAN on semiconductors and insulators without moments, the bulk modulus was typically 6% from the measured one (167 crystals), and the shear modulus 4%, mostly too high (57)."}, "notes": ["The constants are the independent ones, in Voigt's notation, with x along a and y in the plane of a and b.", "The first three moduli are a polycrystal's, as Hill's means of Reuss's and Voigt's bounds, and they give the sound speeds and the Debye temperature. The hydrostatic bulk modulus is a single crystal's, in the limit of zero pressure. The minimum conductivity is Cahill's estimate of what vibrations alone would carry in the same solid fully disordered, at high temperature, and isn't the crystal's.", "An elastically stable crystal can still have unstable vibrations.", "The values leave out spin–orbit coupling.", "The remaining notes are on the crystal's structure and ground state.", "The gap in r²SCAN is typically 20 to 30% too narrow, by our tests."], "values": {"bulk_modulus_GPa": 146, "shear_modulus_GPa": 129, "young_modulus_GPa": 299, "poisson_ratio": 0.16, "elastically_stable": true, "elastic_constants_GPa": {"C11": 391, "C12": 68.0, "C13": 57.0, "C33": 218, "C44": 116, "C14": -21.2}, "density_g_per_cm3": 7.41, "hydrostatic_bulk_modulus_GPa": 140, "bulk_modulus_bounds_GPa": [140, 152], "shear_modulus_bounds_GPa": [125, 133], "universal_anisotropy_index": 0.43, "bulk_over_shear_modulus": 1.13, "young_moduli_along_x_y_z_GPa": [364, 364, 203], "linear_compressibilities_along_x_y_z_per_TPa": [1.72, 1.72, 3.69], "longitudinal_sound_speed_km_per_s": 6.55, "transverse_sound_speed_km_per_s": 4.17, "mean_sound_speed_km_per_s": 4.59, "debye_temperature_K": 636, "minimum_lattice_thermal_conductivity_W_per_m_K": 1.8}, "structure": {"cell": {"a": 3.244, "c": 5.423}, "sites": [["Li", "2d", "1/3", "2/3", 0.3835], ["Hf", "1a", 0, 0, 0], ["N", "2d", "1/3", "2/3", 0.7784]], "relaxed_in": "r²SCAN", "starting_structure": "a calculated one from the Materials Project"}, "ground_state": {"method": "r²SCAN", "program": "dft", "energy_above_hull_meV_per_atom": 0, "magnetic_order": "none"}, "run_times": {"this_property": ["r²SCAN relaxation in a fixed cell for the elastic constants, 4 runs (5 atoms, 450 k-points, 4 steps): 8 to 21 s each on 4 vCPUs, summing to 56 s."]}}